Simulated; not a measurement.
{"property": "binding energies and charge levels of a defect pair", "host": "zinc-blende GaP", "formula": "GaP", "space_group": "F-43m", "defect": "Mg on a site of Ga next to an interstitial H", "symbol": "Mg_Ga–H_i", "method": "The defects' values and the gaps are calculated by DFT, and not measured. The main ones are the hybrid HSE06's, with r²SCAN's beside them where those were obtained. The program is the DFT code, a plane-wave PAW code, at 420 eV, with one mean-value k-point in each supercell. In every functional the cell is held at r²SCAN's lattice, and the host's sites and the distances between them are r²SCAN's. At each charge r²SCAN relaxed many starts in the small cell (sites, bonds made or broken, spins and random moves), and the best of those in the main cell. HSE06 then relaxed the best few at the charges that might be stable, with further starts where a carrier might settle on one atom. In the main cell the lowest states' energies add r²SCAN's change from that k-point to a 2×2×2 mesh. Charged cells have Kumagai and Oba's correction (Phys. Rev. B 89, 195205), by our own code, with the static permittivity. Band edges are the perfect crystal's in the same functional, a hybrid's from a coarse mesh plus r²SCAN's change to a fine one, and they aren't shifted to the measured gap. As a check of the size, r²SCAN's lowest structures were relaxed again in the large cell. There is no spin–orbit coupling, dispersion term or vibrational energy. Each run's spin is collinear and fixed. Open shells with no net spin were tried only on dangling bonds in a covalent crystal, or where some moments had turned over by themselves. Holes on separate anions were mostly tried only with parallel spins, so their net spin is undecided.", "known_error": "Against 60 measured levels of pairs, most of them in Si and none a deep one in an oxide, this method's HSE06 missed by 0.09 eV on average and by at most 0.42, so close levels or spins may be in the wrong order, and 14 of the 60 came out metastable or at or beyond a band's edge. Against 18 measured binding energies HSE06 missed by 0.21 eV on average and by at most 0.74, nearly always binding too strongly. Other functionals' values weren't checked against measurements. Levels in wide-gap oxides and nitrides are probably less sure, since they move with the share of exact exchange. The large cell moved about 95% of r²SCAN's levels and bindings by 0.09 eV or less, though it tends to move a layered host's further. Searching 61 defects again, with three times the random moves, found a lower state in HSE06 for 5 of them, by 0.2 to 0.5 eV, and at 7 of 183 stable charges.", "definitions": "The two parts are nearest neighbours of their kinds of site, and an interstitial lies beside its partner or on an atom beside it. A binding energy is the separate parts' energy less the pair's, so it's positive where they attract. At a fixed charge the parts share it in the cheapest way that their counted states allow, which may leave a hole (h⁺) or an electron (e⁻) to the crystal. At a given Fermi level each has its own stable charge, and electrons come and go at that level. A neutral defect is the lowest of its neutral state and its charged ones with their carriers given to the crystal, at the band's edge or self-trapped. Each charge has the lowest sites, shape and spin that were found for it, so a level may join states on unlike sites. Levels are thermodynamic. Stable charges, structures and unlabelled values are HSE06's. A level at or just beyond an edge is of a localised state, and may lie inside the real gap, above all where HSE06's is too narrow. Another functional's values are for the same charges, from its own valence band, and may lie outside its own gap. They're left out where no such state was obtained in it, or its lowest isn't counted. A state isn't counted if a carrier has over 30% of its weight spread on the far half of the atoms, so shallow, hydrogen-like levels are missing, and such a donor or acceptor shows as charged across the gap. Nor is one in which the host breaks down at an extreme charge, by joining its anions with more holes than the parts bring or by further atoms leaving their sites, though most that have a milder charge's shape do count, as do most pairs with v_O at +2. Such states weren't searched in full. A state's energy is its cell's less the perfect cell's, with its electrons exchanged at the valence band's top and no reservoir for its atoms. Its nearest atoms are in Å from its middle. An atom's moment is the spin in its share of the cell, which can be a neighbour's dangling bond's. A small v is a vacancy.", "notes_with_values_in_HSE06_unless_they_name_another_method": [], "band_gap_eV": {"HSE06": 2.24, "r2SCAN": 1.84}, "binding_energies": {"at_fixed_charge": [{"reaction": "Mg_Ga(-1) + H_i(+1) → Mg_Ga–H_i(0)", "binding_eV": {"HSE06": 0.78, "r2SCAN": 0.73, "r2SCAN_in_the_large_cell": 0.73}}, {"reaction": "Mg_Ga(-1) + H_i(-1) → Mg_Ga–H_i(-2)", "binding_eV": {"HSE06": -0.2, "r2SCAN": -0.18, "r2SCAN_in_the_large_cell": -0.18}}], "by_fermi_level_in_HSE06": [{"fermi_level": "the valence band's top", "reaction": "Mg_Ga(-1) + H_i(+1) → Mg_Ga–H_i(0)", "binding_eV": {"HSE06": 0.78}}, {"fermi_level": "mid-gap", "reaction": "Mg_Ga(-1) + H_i(+1) → Mg_Ga–H_i(0)", "binding_eV": {"HSE06": 0.78}}, {"fermi_level": "the conduction band's bottom", "reaction": "Mg_Ga(-1) + H_i(-1) → Mg_Ga–H_i(-2)", "binding_eV": {"HSE06": -0.2}}], "between_neutral_defects_in_HSE06": {"binding_eV": {"HSE06": 2.41}, "with_their_carriers_in_the_crystal": ["Mg_Ga(-1)"]}}, "stable_charges_in_HSE06": [0, -2], "charge_transition_levels": [{"transition": "(0/-2)", "above_valence_band_eV": {"HSE06": 1.78, "r2SCAN": 1.48, "r2SCAN_in_the_large_cell": 1.48}, "below_conduction_band_in_HSE06_eV": 0.45}], "levels_of_metastable_charges_between": [{"transition": "(-1/-2)", "above_valence_band_eV": {"HSE06": 1.27, "r2SCAN": 1.04}, "below_conduction_band_in_HSE06_eV": 0.97}], "parts_alone": {"Mg_Ga": {"stable_charges_in_HSE06": [-1], "charge_transition_levels": []}, "H_i": {"stable_charges_in_HSE06": [1, -1], "charge_transition_levels": [{"transition": "(+1/-1)", "above_valence_band_eV": {"HSE06": 1.29, "r2SCAN": 1.02, "r2SCAN_in_the_large_cell": 1.03}, "below_conduction_band_in_HSE06_eV": 0.95}], "levels_of_metastable_charges_between": [{"transition": "(+1/0)", "above_valence_band_eV": {"HSE06": 1.62, "r2SCAN": 1.31, "r2SCAN_in_the_large_cell": 1.31}, "below_conduction_band_in_HSE06_eV": 0.61}, {"transition": "(0/-1)", "above_valence_band_eV": {"HSE06": 0.96, "r2SCAN": 0.74, "r2SCAN_in_the_large_cell": 0.74}, "below_conduction_band_in_HSE06_eV": 1.28}]}}, "states": [{"method": "HSE06, with r²SCAN's change to the finer mesh in its energy", "charge": 0, "stable_for_fermi_levels_eV": [0.0, 1.78], "net_spin_μB": 0, "structure": "One Mg lies 0.57 Å from a 4-fold site of Ga, with 1 H at 1.94 Å and 3 P at 2.39 to 2.42 Å. One H lies between the sites, with 1 P at 1.40 Å. Those two atoms are 1.94 Å apart.", "energy_eV": {"HSE06": 1844.466}, "of_which_Kumagai_Oba_correction_eV": 0, "nearest_atoms": ["Mg -0.46 0.46 0.72", "H 0.46 -0.46 -0.72", "P 1.38 -1.38 -1.25", "P -1.62 -1.33 1.81", "P 1.33 1.62 1.81", "P -1.59 1.59 -1.10", "Ga 2.65 0.19 -2.48", "Ga -0.19 -2.65 -2.48", "Ga 2.60 -2.60 0.41"], "next_state_found": {"method": "HSE06, with r²SCAN's change to the finer mesh in its energy", "higher_by_eV": {"HSE06": 0.28}, "net_spin_μB": 0, "structure": "One Mg lies on a 4-fold site of Ga, with 4 P at 2.43 to 2.73 Å. One H lies between the sites, with 1 P at 1.41 Å. Those two atoms are 4.14 Å apart."}}, {"method": "HSE06, with r²SCAN's change to the finer mesh in its energy", "charge": -1, "stable_for_fermi_levels_eV": null, "net_spin_μB": 1, "structure": "One Mg lies on a 4-fold site of Ga, with 1 H at 2.13 Å and 4 P at 2.44 to 2.50 Å. One H lies between the sites, with 1 P at 1.55 Å. Those two atoms are 2.13 Å apart. Its largest moments, in μB, are 0.22 on Ga, 0.21 on H and 0.15 on P.", "energy_eV": {"HSE06": 1846.766}, "of_which_Kumagai_Oba_correction_eV": 0.111}, {"method": "HSE06, with r²SCAN's change to the finer mesh in its energy", "charge": -2, "stable_for_fermi_levels_eV": [1.78, 2.24], "net_spin_μB": 0, "structure": "One Mg lies on a 4-fold site of Ga, with 1 H at 2.10 Å and 4 P at 2.45 to 2.55 Å. One H lies between the sites, with 1 Ga at 1.73 Å. Those two atoms are 2.10 Å apart.", "energy_eV": {"HSE06": 1848.035}, "of_which_Kumagai_Oba_correction_eV": 0.435, "nearest_atoms": ["Mg -0.62 0.57 -0.62", "H 0.62 -0.57 0.62", "Ga 1.63 0.40 1.63", "P 0.64 2.25 0.64", "Ga -0.78 -2.06 1.98", "Ga 1.98 -2.06 -0.78", "P 0.68 -0.77 -2.22", "P -2.22 -0.77 0.68", "P -2.11 2.00 -2.11", "P 0.56 -0.74 3.40", "P 3.40 -0.74 0.56", "P 0.61 -3.42 0.61"]}], "search": {"charges_tried": [-4, -3, -2, -1, 0, 1, 2], "r2SCAN_relaxations_in_the_small_cell": 298, "r2SCAN_relaxations_in_the_main_cell": 26, "HSE06_relaxations": 8}, "host_crystal": {"lattice": "relaxed in r²SCAN", "primitive_cell_Å": ["2.7255 -2.7255 0.0000", "-2.7255 0.0000 -2.7255", "2.7255 2.7255 0.0000"], "atoms_Å": ["Ga 0.0000 0.0000 0.0000", "P 1.3628 -1.3628 -1.3627"], "static_permittivity_in_r2SCAN_xx_yy_zz": [11.4, 11.4, 11.4], "supercells": {"small": {"atoms": 64, "nearest_image_Å": 10.9}, "main": {"atoms": 216, "nearest_image_Å": 16.4, "matrix": [[-3, -6, -3], [-3, 0, 3], [-3, 0, -3]], "k_point": [0.23, -0.23, -0.25]}, "large": {"atoms": 512, "nearest_image_Å": 21.8}}}, "run_times": ["search of many r²SCAN relaxations, four at a time, in the small cell, 11 runs (64 to 65 atoms): 648 to 2,105 s each on 16 vCPUs (AMD EPYC, Intel Xeon).", "r²SCAN relaxation, in the main cell, 27 runs: 4 to 15 s each on one H100.", "HSE06 band edges, in the primitive cell (2 atoms): 6 s on 32 vCPUs (AMD EPYC).", "r²SCAN band edges, in the primitive cell, 2 runs (2 atoms): 5 to 24 s each on 32 vCPUs (AMD EPYC).", "HSE06 relaxation, in the main cell, 9 runs: 10 to 55 s each on one H100.", "r²SCAN single point, in the main cell on 2×2×2 k-points, 13 runs: 7 to 14 s each on one H100.", "r²SCAN single point, in the main cell, 6 runs: 4 to 6 s each on one H100.", "r²SCAN relaxation, in the large cell, 3 runs: 11 to 16 s each on one H100."]}